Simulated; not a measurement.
{"formula": "Co4Ga3Ge", "space_group": "R3", "property": "magnetic moments under pressure", "method": {"name": "r²SCAN, from cells of slightly less and more volume with the shape and atoms relaxed, at 0 K", "program": "dft", "known_error": "In our tests of r²SCAN on three strongly magnetic metals, the net moment's fall with pressure was within 12% of the measured one in two of them, but three times too small in YFe₂, and in 29 crystals whose d ln m/d ln V was 1 or more, another meta-GGA found no magnetic order in half, and typically differed by a factor of two in the rest."}, "notes": ["The remaining notes are on the crystal's structure and ground state.", "r²SCAN puts the magnetic metals Cr, Fe and Co too low in energy beside many of their compounds, so one that has been made can seem unstable, most of all where that element is among its competing phases.", "r²SCAN can give a metal moments that are too large, or that the real one lacks, and can choose the wrong order."], "caution": "Some of these results are doubtful; see the notes after them.", "structure": {"cell": {"a": 6.539, "c": 7.891}, "sites": [["Co", "3a", 0, 0, 0], ["Co", "9b", 0.0229, 0.263, 0.4865], ["Ga", "9b", 0.1082, 0.7076, 0.917], ["Ge", "3a", 0, 0, 0.705]], "relaxed_in": "r²SCAN", "starting_structure": "a calculated one from the Materials Project"}, "values": {"log_moment_slope_with_log_volume": 2.12, "hydrostatic_bulk_modulus_GPa": 166}, "ground_state": {"method": "r²SCAN", "program": "dft", "energy_above_hull_meV_per_atom": 50, "magnetic_order": "ferromagnetic"}, "notes_on_the_results": {"notes": ["With 2% less and more volume (steps of 0.02 in ln V), and the shape and atoms relaxed, in the same magnetic order, the pressure changes by +3.49 and −3.15 GPa, which is a bulk modulus of 166 GPa. Each 1% of volume changes a by 0.34% and c by 0.31%.", "The integral of the spin density's size, which is 0.54 μB per atom, changes by −4.17% when squeezed and by +4.30% when stretched, so d ln m/d ln V is 2.12. The net moment changes by −0.106 and +0.105 μB per formula unit.", "Its elastic constants didn't settle whether the structure is mechanically stable, and these results are for it with its symmetry kept."]}, "run_times": {"this_property": ["r²SCAN relaxation in a fixed cell, 5 runs (8 atoms, 1,024 k-points, spin-polarised): from 29 s (1 step) to 68 s (3 steps) on 16 vCPUs (AMD EPYC), summing to 3.9 min."]}}